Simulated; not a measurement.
{"property": "capture of carriers at a defect's level", "host": "wurtzite ZnO", "formula": "ZnO", "space_group": "P6_3mc", "defect": "Ag on a site of Zn next to S on a site of O", "symbol": "Ag_Zn–S_O", "level": "(+3/+2)", "method": "Every value is calculated by DFT, and not measured, in our plane-wave PAW DFT code. Each is under its method's name: the screened hybrid HSE06; DD-r²SCAN, which is r²SCAN with a share of 1/ε∞ = 0.229 of unscreened exact exchange; the middle-range hybrid HISS; or plain r²SCAN, whose gap is too narrow. The cell has 140 sites, on r²SCAN's lattice, with one mean-value k-point and smooth cutoffs centred on 510 eV (HSE06 and HISS) and 540 eV (DD-r²SCAN and r²SCAN). Each charge's start came from a search of many sites, shapes and spins in r²SCAN and HSE06, on an earlier build. HSE06 relaxed those starts. To find two states that a downhill path joins, one charge's structure is then given the other charge and relaxed. Each method relaxed both states at those spins, and followed each along the line through the minima, with closed shells kept unpolarised. Lower electronic states were searched for at both minima's structures, and not at the other points. The points take a looser SCF tolerance than the default, which moved a test's energy by under 0.2 meV. Where the carrier leaves its orbital on the defect, the difference of the two curves is extended as a straight line. Levels have Kumagai and Oba's correction (Phys. Rev. B 89, 195205), and count from that method's own band edges. The ions beyond the cell are added, as a second vibration that a point charge displaces, to the relaxation energies, Huang–Rhys factors, light, barriers and cross-sections. Cross-sections follow Alkauskas, Yan and Van de Walle (Phys. Rev. B 90, 075202), on each method's anharmonic curves. All take HSE06's electron–phonon coupling with the bands within 26 meV of the edge, uncorrected for the cell's charge, and a point charge's Sommerfeld factor at HSE06's harmonic mean mass. That analysis is by our own code. There is no spin–orbit coupling, dispersion term, vibrational entropy or narrowing of the gap by vibrations.", "lab_check": {"result": "This kind missed most of the marks that were set before it was compared with measurements. Only its levels passed. The figures are HSE06's, mostly for Si, Ge and GaN, and no gate oxide or silicon nitride was checked.", "levels": "Passed in HSE06 and DD-r²SCAN, and missed in the other two. 55 of 57 were found, and missed by 0.13 eV on average (10% of the gap), and by up to 0.67. DD-r²SCAN's missed by 0.13, HISS's by 0.18 and r²SCAN's by 0.28. Differences within a host missed by 0.14 eV, which is 90% of their mean size, though those over 0.2 eV had the right sign in 93% of pairs. The only three in oxides (Ga₂O₃ and ZnO) were all about 0.4 eV too shallow (34 to 71% of their depth). HSE06's gaps of GaN and AlN are 8% too narrow, and the other hybrids' 5 to 16% too wide. Oxides' gaps may be further off.", "relaxation_energies": "Missed. 20 were too large by 0.17 eV on average (53% of the measured mean), as an offset and not a factor, and the other hybrids' were larger still. In GaN about 0.07 eV of that comes from how the measured ones are defined. Changes within a host were good to 28%, and those over 0.1 eV had the right sign in 96% of pairs. Ten phonon energies were 37% too low, largely as they leave out the ions beyond the cell.", "light": "Missed. All 16 energies were too low, by 0.45 eV on average (17%; DD-r²SCAN's missed by 12% and HISS's by 11%) and by up to 1.3 in ZnO, though changes over 0.2 eV within a host all had the right sign. Ten widths in GaN were within 11% on average, but their order was unreliable.", "cross_sections": "Missed badly. 30 of 44 got a value. The 16 that release under three times their relaxation energy were off by a median factor of 10, and by up to 10⁵. The other 14 were off by a median factor of about 6,000, and by up to 10¹⁰ or more, nearly all too low, as were all 7 at attractive centres.", "barriers": "Missed. The cross-sections' own had a value for only 11, which missed by 0.02 eV on average, or as much as their size. Of the 16 classical barriers on the curves, 8 were under 0.1 eV, and the rest were 0.12 to 2.3 eV. So a high barrier or a small cross-section here doesn't show that the real capture is slow."}, "known_error": "A random sample, of 69 levels of 25 defects, was repeated in HSE06 in a cell about twice as large, at one k-point. In gaps over 2 eV the levels moved by 0.3% of the gap on average, the relaxation energies by 1.5% of their mean and the barriers by 5% of theirs. In narrower gaps those were 1.3%, 7% and 27%, the last mostly in a few cases. Cross-sections typically moved under twofold, but at worst by over 10⁵ (in Ge). By the later, fuller set of those repeats, about one in nine distances between the minima, and one in seven Huang–Rhys factors, moved by 10% or more. Searching 26 crossings in all coordinates changed their barriers by about 20% of their mean, and lowered 5 by over 0.1 eV. In a small cell, VASP's HSE06 repeated 172 sums of the two relaxation energies to 0.3% of their mean in the wider gaps, and to 0.5% in the narrower. In one more it ended in another electronic state, and was 55% higher. A barrier that rests on an extended curve is rough. Searching 61 defects again, with three times the random moves, found a lower state at 7 of their 183 stable charges (4%).", "definitions": "Q is the mass-weighted distance along the straight line from the higher charge's minimum (x = 0) to the lower's (x = 1). A charge's relaxation energy is its energy at the other's structure above its own minimum. Its phonon energy is from the cell's curvature along Q about that minimum, and its Huang–Rhys factor counts the phonons in its relaxation. A barrier on the curves is the least classical energy at which the two states meet, with the carrier at its band's edge. Tunnelling or a crossing off the line can make a real activation energy far lower, and a repulsive centre's field adds to it. Marcus's is (released − λ)²/4λ, for the mean relaxation energy λ, where the two are within twofold. A capture is inverted if it releases more than the final charge's relaxation energy. Light's energies are vertical ones, between the level and that band's edge. They're given where they lie in the gap and both charges keep the carrier on the defect, and don't show that it glows. A width is at half height, for a Gaussian. It takes one vibration along the line for all those in the cell, and so is narrower than they would give wherever soft and stiff ones both take part. A cross-section is for direct capture by many phonons alone, into one final structure, and is the coefficient over √(3kT/m), with the density-of-states mass. It leaves out capture through excited or hydrogen-like states, other vibrations, Auger capture and light, so a real one can be far larger. The carrier is taken to be in its band, though many oxides trap holes by themselves. A host's atom between the sites, with an empty site beside it, has sometimes just swung aside by about 1 Å, with its bonds whole. A small v is a vacancy.", "notes_with_values_in_HSE06_unless_they_name_another_method": ["Some of these results are doubtful; see the notes after them."], "band_gap_eV": {"HSE06": 2.54, "DD-r²SCAN": 3.35, "HISS": 3.46, "r²SCAN": 1.26}, "level_above_valence_band_eV": {"HSE06": 2.02, "DD-r²SCAN": 2.5, "HISS": 2.62, "r²SCAN": 0.92}, "distance_between_the_minima_u½Å": {"HSE06": 5.59, "DD-r²SCAN": 5.05, "HISS": 5.17, "r²SCAN": 9.17}, "longest_move_of_an_atom_Å": {"HSE06": 0.31, "DD-r²SCAN": 0.26, "HISS": 0.27, "r²SCAN": 0.62}, "part_of_each_relaxation_energy_from_ions_beyond_the_cell_eV": 0.21, "states": [{"charge": 3, "net_spin_μB": 0, "structure_in_HSE06": "One S lies between the sites, with 2 O at 1.60 Å, 1 Ag at 2.32 Å and 1 Zn at 2.71 Å. One Ag lies between the sites, with 3 O at 2.26 to 2.71 Å, 1 S at 2.32 Å and 4 Zn at 2.57 to 2.80 Å. A 4-fold site of O is empty, 1.90 Å from the S and 1.38 Å from the Ag. A 4-fold site of Zn is empty, 1.01 Å from the S and 1.72 Å from the Ag. The two empty sites are 1.97 Å apart. Those two atoms are 2.32 Å apart.", "relaxation_energy_eV": {"HSE06": 0.86, "DD-r²SCAN": 0.9, "HISS": 0.98, "r²SCAN": 0.81}, "phonon_energy_meV": {"HSE06": 14, "DD-r²SCAN": 15, "HISS": 16, "r²SCAN": 12}, "Huang_Rhys_factor": {"HSE06": 50.0, "DD-r²SCAN": 48.0, "HISS": 52.0, "r²SCAN": 51.0}}, {"charge": 2, "net_spin_μB": 1, "structure_in_HSE06": "One S lies between the sites, with 2 O at 1.60 to 1.61 Å, 1 Ag at 2.32 Å and 1 Zn at 2.61 Å. One Ag lies between the sites, with 3 O at 2.24 to 2.67 Å, 1 S at 2.32 Å and 4 Zn at 2.49 to 2.86 Å. A 4-fold site of O is empty, 2.17 Å from the S and 1.25 Å from the Ag. A 4-fold site of Zn is empty, 1.09 Å from the S and 1.52 Å from the Ag. The two empty sites are 1.97 Å apart. Those two atoms are 2.32 Å apart.", "relaxation_is_a_rough_one_from_an_extended_curve_in": "HSE06, DD-r²SCAN, HISS and r²SCAN", "relaxation_energy_eV": {"HSE06": 0.63, "DD-r²SCAN": 0.72, "HISS": 0.85, "r²SCAN": 0.74}, "phonon_energy_meV": {"HSE06": 12, "DD-r²SCAN": 14, "HISS": 15, "r²SCAN": 13}, "Huang_Rhys_factor": {"HSE06": 38.0, "DD-r²SCAN": 39.0, "HISS": 45.0, "r²SCAN": 43.0}}], "electron_capture": {"reaction": "Ag_Zn–S_O(+3) + e⁻ → Ag_Zn–S_O(+2)", "centre": "attractive", "energy_released_eV": {"HSE06": 0.53, "DD-r²SCAN": 0.85, "HISS": 0.84, "r²SCAN": 0.34}, "barrier_rests_on_an_extended_curve_in": "HSE06, DD-r²SCAN, HISS and r²SCAN", "barrier_on_the_curves_eV": {"HSE06": 0.0, "DD-r²SCAN": 0.01, "HISS": 0.0, "r²SCAN": 0.09}, "Marcus's_barrier_eV": {"HSE06": 0.02, "DD-r²SCAN": 0.0, "HISS": 0.0, "r²SCAN": 0.06}, "absorbed_light_that_frees_the_carrier_eV": {"HSE06": 1.39, "DD-r²SCAN": 1.75, "HISS": 1.82, "r²SCAN": 1.15}, "doubts_on_the_cross_section": "A value over 1.7e-13 cm² passes what s-wave scattering allows at 300 K, so it only shows that the capture is very fast.", "direct_multiphonon_cross_section_at_300_K_cm²": {"HSE06": 1.5e-11, "DD-r²SCAN": 1.2e-11, "HISS": 1.3e-11}, "its_range_among_the_hybrids_in_decades": 0.1, "in_HSE06": {"coupling_eV_per_u½Å": 0.12, "coupling_taken_at": "Ag_Zn–S_O(+2)", "Sommerfeld_factor_at_300_K": 27.0, "coefficient_at_300_K_cm³_per_s": 0.00035, "cross_section_cm²": {"150 K": 3.5e-11, "450 K": 8.5e-12}, "its_activation_energy_near_300_K_eV": -0.03}}, "hole_capture": {"reaction": "Ag_Zn–S_O(+2) + h⁺ → Ag_Zn–S_O(+3)", "centre": "repulsive", "energy_released_eV": {"HSE06": 2.02, "DD-r²SCAN": 2.5, "HISS": 2.62, "r²SCAN": 0.92}, "barrier_on_the_curves_eV": {"r²SCAN": 0.01}, "Marcus's_barrier_eV": {"HSE06": 0.54, "DD-r²SCAN": 0.88, "HISS": 0.8, "r²SCAN": 0.01}, "emitted_light_eV": {"HSE06": 1.16, "DD-r²SCAN": 1.6, "HISS": 1.64, "r²SCAN": 0.11}, "its_width_at_0_K_eV": {"HSE06": 0.36, "DD-r²SCAN": 0.38, "HISS": 0.39}, "doubts_on_the_cross_section": "A point charge overstates the repulsion of so heavy or weakly screened a carrier.", "direct_multiphonon_cross_section_at_300_K_cm²": {"HSE06": "under 1e-24", "DD-r²SCAN": "under 1e-24", "HISS": "under 1e-24"}, "in_HSE06": {"coupling_eV_per_u½Å": 0.0031, "coupling_taken_at": "Ag_Zn–S_O(+2)", "Sommerfeld_factor_at_300_K": 7.1e-06}}, "agreement_between_methods": {"the_level_lies": {"in the gap's upper half": "HSE06, DD-r²SCAN, HISS and r²SCAN"}, "the_lower_barrier_on_the_curves_is": {"the electron's": "HSE06, DD-r²SCAN and HISS", "the hole's": "r²SCAN"}, "the_electron's_capture_is": {"not inverted": "HSE06, HISS and r²SCAN", "inverted": "DD-r²SCAN"}, "the_hole's_capture_is": {"inverted": "HSE06, DD-r²SCAN, HISS and r²SCAN"}, "range_of_λ_among_the_hybrids_as_percent_of_its_mean": 21}, "atoms_in_HSE06": {"orbital_that_takes_the_carrier": "By Löwdin's projections at x = 0.5 and one k-point, which can make like atoms differ, it has 18% on Ag1 (mostly s), 8% on S1 (mostly p), 8% on Zn2 (mostly s), 6% on Zn3 (mostly s) and 5% on Zn1 (mostly s), and 16% on the half of the atoms that is furthest from the defect.", "bonds_and_near_distances_that_change_most_Å_from_+3_to_+2": ["O4–Ag1 2.387 → 2.673", "O1–Zn4 2.272 → 2.451", "Zn3–Ag1 2.695 → 2.528", "Zn5–S1 2.978 → 2.835", "Zn6–O1 2.321 → 2.190", "O2–Zn7 2.170 → 2.070"], "columns": "atom | place at x = 0, in Å from the defect's middle | move to x = 1, in Å | moments at x = 0 and 1, in μB | Bader charges likewise", "nearest_atoms": ["S1 | -0.12 0.96 0.64 | 0.12 0.17 0.17 | 0.00 0.10 | 1.33 1.28", "Ag1 | 0.34 -0.94 -0.63 | -0.05 0.21 0.06 | 0.00 0.19 | 0.42 0.16", "O1 | 0.60 0.66 2.03 | 0.16 0.11 0.14 | 0.00 0.03 | -1.29 -1.29", "O2 | 0.61 2.17 -0.11 | 0.12 0.11 0.05 | 0.00 0.03 | -1.30 -1.29", "O3 | 2.58 -0.68 -0.46 | -0.05 0.02 0.00 | 0.00 0.00 | -1.27 -1.27", "O4 | 0.72 -3.28 -0.36 | -0.01 -0.07 0.03 | 0.00 0.05 | -1.26 -1.28", "Zn1 | -2.85 0.72 0.46 | 0.19 -0.21 -0.14 | 0.00 0.07 | 1.28 1.22", "Zn2 | -0.97 -2.85 0.48 | -0.03 0.20 -0.12 | 0.00 0.10 | 1.23 1.14", "Zn3 | -0.96 -0.47 -2.94 | -0.06 -0.07 0.22 | 0.00 0.08 | 1.26 1.18", "Zn4 | -1.07 -0.56 2.98 | -0.02 -0.05 0.00 | 0.00 0.00 | 1.32 1.30", "Zn5 | 0.68 2.55 3.02 | 0.03 0.10 0.07 | 0.00 0.00 | 1.32 1.31", "Zn6 | 2.41 -0.53 2.85 | -0.01 0.02 0.00 | 0.00 0.00 | 1.32 1.32", "Zn7 | 2.41 3.28 0.38 | 0.05 0.04 0.03 | 0.00 0.00 | 1.33 1.33"]}, "curves_in_HSE06": {"columns": "x | Q in u½Å | the cell's energy in eV above its own minimum, of Ag_Zn–S_O(+3) | of Ag_Zn–S_O(+2). Brackets mark a point that the curve leaves out, as one charge's electrons are changing their state there or before it, and a dash one that wasn't obtained.", "points": ["-1.67 | -9.31 | 2.653 | (2.895)", "-1.28 | -7.18 | 1.439 | (1.706)", "-0.88 | -4.94 | 0.628 | (0.914)", "-0.45 | -2.53 | 0.154 | (0.441)", "0.00 | 0.00 | 0.000 | (0.233)", "0.25 | 1.40 | 0.043 | (0.172)", "0.50 | 2.79 | 0.169 | 0.099", "0.75 | 4.19 | 0.374 | 0.029", "1.00 | 5.59 | 0.654 | 0.000", "1.56 | 8.74 | 1.564 | 0.192", "1.98 | 11.07 | 2.486 | 0.621", "2.44 | 13.61 | 3.764 | 1.423", "2.89 | 16.13 | (5.356) | 2.645"]}, "host_crystal": {"primitive_cell_Å": ["3.2354 0.0000 0.0000", "-1.6177 2.8020 0.0000", "0.0000 0.0000 5.2115"], "supercell_matrix": [[2, 4, -1], [1, -3, -1], [-4, -3, -1]], "nearest_image_Å": 12.4, "means_over_directions_in_r²SCAN": {"optical_permittivity": 4.36, "static_permittivity": 9.08, "mean_longitudinal_optical_phonon_meV": 70}, "masses_of_one_band_and_valley_in_HSE06": {"electron": {"density_of_states": 0.25, "harmonic_mean": 0.25}, "hole": {"density_of_states": 1.7, "harmonic_mean": 0.7}}}, "notes_on_the_results": {"notes_with_values_in_HSE06_unless_they_name_another_method": ["In Ag_Zn–S_O(+3), S has left its site.", "In Ag_Zn–S_O(+3), Ag has left its site.", "This Ag_Zn–S_O(+2) lies 0.67 eV above the lowest that was found at that charge, and so is metastable. The level between the two charges' lowest states is at 1.35 eV from the valence band's edge.", "In Ag_Zn–S_O(+2), S has left its site.", "In Ag_Zn–S_O(+2), Ag has left its site.", "Ag_Zn–S_O(+2) is never the lowest charge (a negative U), by at least 0.60 eV: +3 and 0 are equal at 0.74 eV from the valence band's edge.", "In r²SCAN an atom ended over 0.25 Å from its start, so the values are for another structure than HSE06's.", "In r²SCAN an atom moves by over 0.6 Å, so one straight vibration describes the change only roughly."]}, "run_times": ["HSE06 relaxation and search for lower electronic states in our DFT code, 4 runs (140 atoms): 22 to 32 s each on one H100.", "HSE06 in our DFT code: both charges' relaxations, the points of both curves, and the searches for lower electronic states (140 atoms): 185 s on one H100.", "HSE06 relaxation of the perfect supercell, and band edges in the primitive cell, in our DFT code (140 atoms): 13 s on one H200.", "HSE06 electron–phonon couplings with the band edges in our DFT code (140 atoms): 80 s on one H100.", "DD-r²SCAN in our DFT code: both charges' relaxations, the points of both curves, and the searches for lower electronic states (140 atoms): 235 s on one H100.", "DD-r²SCAN relaxation of the perfect supercell, and band edges in the primitive cell, in our DFT code (140 atoms): 17 s on one H200.", "HISS in our DFT code: both charges' relaxations, the points of both curves, and the searches for lower electronic states (140 atoms): 266 s on one H100.", "HISS relaxation of the perfect supercell, and band edges in the primitive cell, in our DFT code (140 atoms): 26 s on one H200.", "r²SCAN in our DFT code: both charges' relaxations, the points of both curves, and the searches for lower electronic states (140 atoms): 938 s on 32 vCPUs (AMD EPYC 9755).", "r²SCAN relaxation of the perfect supercell, and band edges in the primitive cell, in our DFT code (140 atoms): 12 s on 32 vCPUs (AMD EPYC)."]}